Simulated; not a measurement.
{"formula": "BeSnAs2", "space_group": "I-42d", "property": "relaxed structure and formation energy", "method": {"name": "r²SCAN", "program": "dft", "known_error": "On compounds other than oxides and halides in our tests, it missed measured formation enthalpies by 0.06 eV per atom and volumes by 1.6% on average. Its competing phases and elements may have used one too. Put on one zero, their energies agreed within 0.13 meV per atom in nine of ten, but about one magnetic run in fifty ended in another state."}, "notes": ["A learned potential took the relaxation's first steps, and DFT finished it. No distortion of lower symmetry was looked for, except any that an order of spins or orbitals brings, so the crystal may be unstable against one.", "The values with spin–orbit coupling rest on a further run, with no atom moved. All the others leave it out.", "The hull is built from a list of measured and predicted phases of these elements, in the same method. Most of those were relaxed by a learned potential and then loosely by DFT, which in a few left the potential's cell as it was.", "Our list of phases has no other structure of this formula, so none was compared.", "The relaxed crystal is itself among the listed phases, one from the Materials Project.", "With spin–orbit coupling a gap in r²SCAN is usually too narrow, so it needn't be nearer the real one than the gap without."], "structure": {"cell": {"a": 5.613, "c": 11.295}, "sites": [["Be", "4a", 0, 0, 0], ["Sn", "4b", 0, 0, 0.5], ["As", "8d", 0.1974, 0.25, 0.125]], "relaxed_in": "r²SCAN", "before_relaxation": {"source": "a calculated one from the Materials Project", "space_group": "I-42d", "cell": {"a": 5.611, "c": 11.313}, "sites": [["Be", "4a", 0, 0, 0], ["Sn", "4b", 0, 0, 0.5], ["As", "8d", 0.1974, 0.25, 0.125]]}}, "values": {"formation_energy_eV_per_atom": -0.252, "energy_above_hull_meV_per_atom": 0, "cohesive_energy_eV_per_atom": 3.45, "band_gap_eV": 0.99, "gap_is_direct": false, "least_direct_gap_eV": 1.21, "density_g_per_cm3": 5.18, "volume_Å3_per_atom": 22.24, "magnetic_order": "none", "formation_energy_with_spin_orbit_eV_per_atom": -0.251, "band_gap_with_spin_orbit_eV": 0.88, "least_direct_gap_with_spin_orbit_eV": 1.09, "dimensions_of_bonding": 3, "is_polar": false, "nearest_neighbours_Å": {"Be–As": 2.28, "Sn–As": 2.62}, "neighbours": {"Be": "4 As at 2.28 Å [BeAs₄ tetrahedron, angles 103 to 113°]", "Sn": "4 As at 2.62 Å [SnAs₄ tetrahedron, angles 107 to 115°]", "As": "2 Be at 2.28 Å (122° apart) and 2 Sn at 2.62 Å"}, "shortest_distances_of_other_pairs_Å": {"Be–Sn": 3.97, "Be–Be": 3.98, "Sn–Sn": 3.98}, "lowest_mixture_of_other_formulas": [{"formula": "BeAs2", "space_group": "C2/c", "share_of_atoms": 0.75, "formation_energy_eV_per_atom": -0.238, "structure_is_by_analogy": true}, {"formula": "Sn", "share_of_atoms": 0.25}], "energy_above_that_mixture_meV_per_atom": -73}, "notes_on_the_results": {"notes": ["Through its 4 As, Be shares corners with 4 Be (Be–As–Be 122°) and 8 Sn. Through its 4 As, Sn shares corners with 8 Be and 4 Sn (Sn–As–Sn 99°).", "The formation energy is relative to hcp Be, grey Sn and black As (not its usual form).", "No moments survive from a start with parallel spins.", "The band gap is indirect, from Γ to a point near k = (0, 0, 0.68). The least direct gap lies at Γ. Here k is in the reciprocal axes of the conventional cell.", "At its size, the gap in r²SCAN is typically 20 to 40% too narrow, by our tests, and can be under half the real one."]}, "run_times": {"relaxation_and_ground_state": ["r²SCAN single point, 3 runs (8 atoms): from 4 s (32 k-points) to 17 s (75 k-points, spin-polarised) on 4 vCPUs, summing to 37 s.", "r²SCAN relaxation (8 atoms, 5×5×5 k-mesh, 4 steps): 10 s on 4 vCPUs (Intel Xeon Platinum 8488C).", "r²SCAN single point with band energies, 4 runs (8 atoms, 75 k-points): from 4 s (bands at 10 k-points) to 14 s (bands at 38 k-points) on 4 vCPUs, summing to 27 s.", "r²SCAN+SOC single point with band energies (8 atoms, 32 k-points, bands at 10 k-points): 12 s on 4 vCPUs (AMD EPYC 9R45).", "r²SCAN+SOC single point with band energies (8 atoms, 32 k-points, with a search for the band edges over many further k-points): 15 s on 16 vCPUs (AMD EPYC).", "Together these used 9.7 vCPU-minutes."]}}